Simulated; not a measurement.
{"series": "Fluorite oxides with 1 Be on cation sites and 1 anion vacancy, in a cell of 32 formula units, as a (111) film at -2% strain", "what_changes": "the host", "about": "These values are gathered from the members' own records, and the series may have further members that aren't given here. A pair of members is compared in the methods that have both. The methods disagree on it if two put it in opposite orders, each by more than any stated margin, and it's otherwise too close to tell if one is within that margin. Signs are counted likewise. A percentage is null where the mean size is within the margin. Agreement between methods doesn't show that they're right.", "quantities": [{"quantity": "the monoclinic (P2₁/c) phase's energy over that of the polar phase in the film's named orientation, in meV per formula unit"}, {"quantity": "the tetragonal (P4₂/nmc) phase's energy over that of the polar phase in the film's named orientation, in meV per formula unit"}, {"quantity": "the best-oriented polar phase's energy over that of the polar phase in the film's named orientation, in meV per formula unit"}, {"quantity": "the polar phase's gap, in eV", "methods_and_checks": ["DFT, from structures that the learned potential PET-MAD proposed. Each semilocal functional has its own relaxations, and any other method is a single point on those of r²SCAN+rVV10. A film is a bulk cell, strained from its own composition's stress-free polar phase. The gap counts a defect's level. The nearest checks against measurements follow. The HSE06 gap, against a film of Hf0.5Zr0.5O2: 6% too high on 1 value (mark 10%). This met our marks."], "members": [{"member": "Hf0.5Zr0.5O2", "r²SCAN+rVV10": 4.33, "r²SCAN": 4.39, "PBEsol": 3.88, "LDA": 3.85, "HSE06": 5.51}, {"member": "HfO2", "r²SCAN+rVV10": 4.16, "r²SCAN": 4.26, "PBEsol": 3.73, "LDA": 3.65, "HSE06": 5.33}, {"member": "ZrO2", "r²SCAN+rVV10": 3.95, "r²SCAN": 4.02, "PBEsol": 3.53, "LDA": 3.49, "HSE06": 5.09}], "agreement": {"margin": 0.03, "all methods": {"on_each_member's_sign": {"agree": 3, "disagree": 0}, "on_each_pair's_order": {"agree": 3, "disagree": 0}}, "r²SCAN against r²SCAN+rVV10": {"on_each_member's_sign": {"agree": 3, "disagree": 0}, "on_each_pair's_order": {"agree": 3, "disagree": 0}, "mean_difference": 0.0767, "mean_absolute_difference_as_percent_of_the_mean_size": 1.8, "mean_absolute_difference_in_changes_between_members_as_percent_of_their_mean_size": 10.5}, "PBEsol against r²SCAN+rVV10": {"on_each_member's_sign": {"agree": 3, "disagree": 0}, "on_each_pair's_order": {"agree": 3, "disagree": 0}, "mean_difference": -0.433, "mean_absolute_difference_as_percent_of_the_mean_size": 10.5, "mean_absolute_difference_in_changes_between_members_as_percent_of_their_mean_size": 7.9}, "LDA against r²SCAN+rVV10": {"on_each_member's_sign": {"agree": 3, "disagree": 0}, "on_each_pair's_order": {"agree": 3, "disagree": 0}, "mean_difference": -0.483, "mean_absolute_difference_as_percent_of_the_mean_size": 11.7, "mean_absolute_difference_in_changes_between_members_as_percent_of_their_mean_size": 13.2}, "HSE06 against r²SCAN+rVV10": {"on_each_member's_sign": {"agree": 3, "disagree": 0}, "on_each_pair's_order": {"agree": 3, "disagree": 0}, "mean_difference": 1.16, "mean_absolute_difference_as_percent_of_the_mean_size": 28.1, "mean_absolute_difference_in_changes_between_members_as_percent_of_their_mean_size": 10.5}}}, {"quantity": "the barrier to uniform reversal by the tetragonal structure, in meV per formula unit"}, {"quantity": "the barrier to uniform reversal across the cation planes, in meV per formula unit"}, {"quantity": "the barrier on the lowest free path found, in meV per formula unit"}, {"quantity": "the polarisation that reverses by the tetragonal structure, in μC/cm²", "methods_and_checks": ["DFT, from structures that the learned potential PET-MAD proposed. Each semilocal functional has its own relaxations, and any other method is a single point on those of r²SCAN+rVV10. A film is a bulk cell, strained from its own composition's stress-free polar phase. The nearest checks against measurements follow, for r²SCAN+rVV10. The polarisation by the tetragonal route, against spontaneous ones inferred from Y-doped HfO2 films: 12% off on 3 values (mark 20%). This met our marks. That polarisation, against √3 times the remanent one of (111) HfO2 films with Ce, Y or Zr: 2.1 times as large on 5 values (mark 20%); the changes are 46% off; 2 of 2 go the right way. This missed our marks. A remanent value counts only the part of a film that is polar and switches."], "members": [{"member": "Hf0.5Zr0.5O2", "r²SCAN+rVV10": 45.7, "r²SCAN": 43.4, "PBEsol": 46.3, "LDA": 47.3}, {"member": "HfO2", "r²SCAN+rVV10": 53.9, "r²SCAN": 51.7, "PBEsol": 53.9, "LDA": 56.6}, {"member": "ZrO2", "r²SCAN+rVV10": 53.1, "r²SCAN": 50.6, "PBEsol": 53.3, "LDA": 55.3}], "agreement": {"margin": 0.3, "all methods": {"on_each_member's_sign": {"agree": 3, "disagree": 0}, "on_each_pair's_order": {"agree": 3, "disagree": 0}}, "r²SCAN against r²SCAN+rVV10": {"on_each_member's_sign": {"agree": 3, "disagree": 0}, "on_each_pair's_order": {"agree": 3, "disagree": 0}, "mean_difference": -2.33, "mean_absolute_difference_as_percent_of_the_mean_size": 4.6, "mean_absolute_difference_in_changes_between_members_as_percent_of_their_mean_size": 3.7}, "PBEsol against r²SCAN+rVV10": {"on_each_member's_sign": {"agree": 3, "disagree": 0}, "on_each_pair's_order": {"agree": 3, "disagree": 0}, "mean_difference": 0.267, "mean_absolute_difference_as_percent_of_the_mean_size": 0.5, "mean_absolute_difference_in_changes_between_members_as_percent_of_their_mean_size": 7.3}, "LDA against r²SCAN+rVV10": {"on_each_member's_sign": {"agree": 3, "disagree": 0}, "on_each_pair's_order": {"agree": 3, "disagree": 0}, "mean_difference": 2.17, "mean_absolute_difference_as_percent_of_the_mean_size": 4.3, "mean_absolute_difference_in_changes_between_members_as_percent_of_their_mean_size": 13.4}}}, {"quantity": "the polarisation that reverses across the cation planes, in μC/cm²", "methods_and_checks": ["DFT, from structures that the learned potential PET-MAD proposed. Each semilocal functional has its own relaxations, and any other method is a single point on those of r²SCAN+rVV10. A film is a bulk cell, strained from its own composition's stress-free polar phase. The nearest checks against measurements follow, for r²SCAN+rVV10. The polarisation by the tetragonal route, against spontaneous ones inferred from Y-doped HfO2 films: 12% off on 3 values (mark 20%). This met our marks. That polarisation, against √3 times the remanent one of (111) HfO2 films with Ce, Y or Zr: 2.1 times as large on 5 values (mark 20%); the changes are 46% off; 2 of 2 go the right way. This missed our marks. A remanent value counts only the part of a film that is polar and switches."], "members": [{"member": "Hf0.5Zr0.5O2", "r²SCAN+rVV10": 63.0, "r²SCAN": 64.4, "PBEsol": 63.1, "LDA": 63.0}, {"member": "HfO2", "r²SCAN+rVV10": 68.0, "r²SCAN": 69.3, "PBEsol": 68.0, "LDA": 67.7}, {"member": "ZrO2", "r²SCAN+rVV10": 70.8, "r²SCAN": 72.1, "PBEsol": 71.5, "LDA": 72.7}], "agreement": {"margin": 0.3, "all methods": {"on_each_member's_sign": {"agree": 3, "disagree": 0}, "on_each_pair's_order": {"agree": 3, "disagree": 0}}, "r²SCAN against r²SCAN+rVV10": {"on_each_member's_sign": {"agree": 3, "disagree": 0}, "on_each_pair's_order": {"agree": 3, "disagree": 0}, "mean_difference": 1.33, "mean_absolute_difference_as_percent_of_the_mean_size": 2.0, "mean_absolute_difference_in_changes_between_members_as_percent_of_their_mean_size": 1.3}, "PBEsol against r²SCAN+rVV10": {"on_each_member's_sign": {"agree": 3, "disagree": 0}, "on_each_pair's_order": {"agree": 3, "disagree": 0}, "mean_difference": 0.267, "mean_absolute_difference_as_percent_of_the_mean_size": 0.4, "mean_absolute_difference_in_changes_between_members_as_percent_of_their_mean_size": 9.0}, "LDA against r²SCAN+rVV10": {"on_each_member's_sign": {"agree": 3, "disagree": 0}, "on_each_pair's_order": {"agree": 3, "disagree": 0}, "mean_difference": 0.533, "mean_absolute_difference_as_percent_of_the_mean_size": 1.1, "mean_absolute_difference_in_changes_between_members_as_percent_of_their_mean_size": 28.2}}}]}